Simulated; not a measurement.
{"formula": "Li2ZnBr4", "space_group": "Pnma", "property": "effective masses", "method": {"name": "r²SCAN without spin–orbit coupling or phonons, as the bare bands' conductivity masses, averaged over each edge's carriers at 300 K", "program": "The DFT code and BoltzTraP2 26.3.1", "known_error": "In our tests against HSE06 with spin–orbit coupling, r²SCAN's mean masses were 8% off for the electrons of 12 semiconductors and 13% off for the holes of nine, which were mostly too light."}, "notes": ["A carrier's mass is the harmonic mean over directions.", "The distance to the next band is the least at one k-point, among the states within 0.1 eV of the edge.", "The remaining notes are on the crystal's structure and ground state.", "The gap of a halide in r²SCAN is typically 25 to 35% too narrow, by our tests."], "values": {"electron_mass_mₑ": 0.46, "electron_masses_by_direction_mₑ": {"along b": 0.4, "along c": 0.47, "along a": 0.53}, "electron_density_of_states_mass_mₑ": 0.45, "effective_density_of_conduction_states_at_300_K_per_cm3": 7.5e+18, "conduction_bottom_at": "Γ", "distance_to_the_next_conduction_band_eV": 0.45, "hole_mass_mₑ": 2.7, "hole_masses_by_direction_mₑ": {"along a": 2.2, "along b": 2.4, "along c": 3.9}, "hole_density_of_states_mass_mₑ": 4.1, "effective_density_of_valence_states_at_300_K_per_cm3": 2.1e+20, "valence_top_at": "Γ", "distance_to_the_next_valence_band_eV": 0.0}, "structure": {"cell": {"a": 13.609, "b": 7.878, "c": 6.465}, "sites": [["Li", "4a", 0, 0, 0], ["Li", "4c", 0.2335, 0.25, 0.5017], ["Zn", "4c", 0.4127, 0.25, 0.0909], ["Br", "4c", 0.0749, 0.25, 0.2505], ["Br", "4c", 0.4109, 0.25, 0.7228], ["Br", "8d", 0.1662, 0.5076, 0.7515]], "relaxed_in": "r²SCAN", "starting_structure": "a measured one from the Crystallography Open Database"}, "ground_state": {"method": "r²SCAN", "program": "dft", "energy_above_hull_meV_per_atom": 3, "magnetic_order": "none"}, "run_times": {"this_property": ["r²SCAN single point with band energies, 6 runs (28 atoms, 18 k-points): from 13 s (bands at 24 k-points) to 57 s (bands at 320 k-points) on 16 vCPUs (AMD EPYC), summing to 3.7 min.", "BoltzTraP2, band interpolation and Boltzmann transport (28 atoms, 14 bands, 564 irreducible k-points): 9 s on 4 vCPUs (Intel Xeon).", "Together these used 60 vCPU-minutes."]}}